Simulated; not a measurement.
{"series": "A molecule breaks one of a surface atom's bonds (the proton's relay: none; the surface: bare α-quartz SiO₂(0001), closed by siloxane bridges; the site: 1; the bond: to *O (a back bond); the atom's end groups: F₂; the atom's bonds to the solid: 2; the earlier steps: 2 × HF)", "what_changes": "the etchant", "about": "These values are gathered from the members' own records, and the series may have further members that aren't given here. A pair of members is compared in the methods that have both. The methods disagree on it if two put it in opposite orders, each by more than any stated margin, and it's otherwise too close to tell if one is within that margin. Signs are counted likewise. A percentage is null where the mean size is within the margin. Agreement between methods doesn't show that they're right.", "quantities": [{"quantity": "the barrier from the lowest earlier minimum on the surface to the saddle, in eV", "methods_and_checks": [{"for": ["Cl₂"], "about": "Plane-wave PAW DFT on slabs in VASP 6.6.1, with no zero-point terms. A learned potential proposed the structures, r²SCAN+rVV10 converged them, and any other method is a single point on those. Where 17 saddles from the same search were set against experiments, mostly for small molecules on silicon and metals, r²SCAN+rVV10's energy from the gas was off by 0.38 eV on average (70% of their mean size), and too low in 16. Against seven measured activation energies of eliminations from silanes, halodisilanes and germanes in the gas, r²SCAN+rVV10 with zero-point terms was off by 0.18 eV on average (8%), and missed our mark on the changes between like reactions (0.28 eV off, or about 100% of their mean size). On those molecules ωB97M-V (7%) and CCSD(T) (5%) met our marks. The highest step of one atom's removal didn't predict the measured activation energies of eight whole etches of Si and SiO₂, and missed our mark. Three of those, all by halogens or their atoms, had a stage for which no path to a stable product was found, and the other five were off by 0.8 eV on average (about 80%). These checks, and any counts of repeated searches, are from calculations in our DFT code, another code. The quickest 26 of 28 steps that were searched afresh in both codes had the same sort of outcome, though in one a search found only a part of the path. Their r²SCAN+rVV10 barriers and other energies differed by a mean 0.018 eV (under 2%), and by at most 0.05 eV but for two reaction energies (0.13 and 0.28 eV), whose searches probably found different products. The other 2 weren't compared. RPBE has no dispersion term, so can put a state that dispersion binds, as it does a large adsorbed molecule, far too high. The methods' agreement is therefore also counted without it."}, {"for": ["HCl", "HF"], "about": "Plane-wave PAW DFT on slabs in VASP 6.6.1, with no zero-point terms. A learned potential proposed the structures, r²SCAN+rVV10 converged them, and any other method is a single point on those. Where 17 saddles from the same search were set against experiments, mostly for small molecules on silicon and metals, r²SCAN+rVV10's energy from the gas was off by 0.38 eV on average (70% of their mean size), and too low in 16. Against seven measured activation energies of eliminations from silanes, halodisilanes and germanes in the gas, r²SCAN+rVV10 with zero-point terms was off by 0.18 eV on average (8%), and missed our mark on the changes between like reactions (0.28 eV off, or about 100% of their mean size). On those molecules ωB97M-V (7%) and CCSD(T) (5%) met our marks. The highest step of one atom's removal didn't predict the measured activation energies of eight whole etches of Si and SiO₂, and missed our mark. Three of those, all by halogens or their atoms, had a stage for which no path to a stable product was found, and the other five were off by 0.8 eV on average (about 80%). These checks, and any counts of repeated searches, are from calculations in our DFT code, another code. The quickest 26 of 28 steps that were searched afresh in both codes had the same sort of outcome, though in one a search found only a part of the path. Their r²SCAN+rVV10 barriers and other energies differed by a mean 0.018 eV (under 2%), and by at most 0.05 eV but for two reaction energies (0.13 and 0.28 eV), whose searches probably found different products. The other 2 weren't compared. RPBE has no dispersion term, so can put a state that dispersion binds, as it does a large adsorbed molecule, far too high. The methods' agreement is therefore also counted without it. A value “on a cluster” is a hybrid's on the slab, corrected to the named method on a cluster that is cut from it, and so isn't independent of that hybrid's."}], "members": [{"member": "Cl₂", "note": "Its path reached no stable product."}, {"member": "HCl", "note": "Its own record lists a doubt.", "r²SCAN+rVV10": 1.18, "CCSD(T) on a cluster": 1.53, "HSE06-D3(BJ)": 1.28, "rev-vdW-DF2": 1.12, "RPBE": 1.4, "ωB97M-V on a cluster": 1.39}, {"member": "HF", "note": "Its own record lists a doubt.", "r²SCAN+rVV10": 0.79, "CCSD(T) on a cluster": 1.03, "HSE06-D3(BJ)": 0.93, "rev-vdW-DF2": 0.79, "RPBE": 1.15, "ωB97M-V on a cluster": 0.91}], "agreement": {"margin": 0.03, "all methods but CCSD(T) on a cluster and RPBE and ωB97M-V on a cluster": {"on_each_member's_sign": {"agree": 2, "disagree": 0}, "on_each_pair's_order": {"agree": 1, "disagree": 0}}, "all methods": {"on_each_member's_sign": {"agree": 2, "disagree": 0}, "on_each_pair's_order": {"agree": 1, "disagree": 0}}, "HSE06-D3(BJ) against r²SCAN+rVV10": {"on_each_member's_sign": {"agree": 2, "disagree": 0}, "on_each_pair's_order": {"agree": 1, "disagree": 0}, "mean_difference": 0.12, "mean_absolute_difference_as_percent_of_the_mean_size": 12.2, "mean_absolute_difference_in_changes_between_members_as_percent_of_their_mean_size": 10.3}, "rev-vdW-DF2 against r²SCAN+rVV10": {"on_each_member's_sign": {"agree": 2, "disagree": 0}, "on_each_pair's_order": {"agree": 1, "disagree": 0}, "mean_difference": -0.03, "mean_absolute_difference_as_percent_of_the_mean_size": 3.0, "mean_absolute_difference_in_changes_between_members_as_percent_of_their_mean_size": 15.4}, "CCSD(T) on a cluster against r²SCAN+rVV10": {"on_each_member's_sign": {"agree": 2, "disagree": 0}, "on_each_pair's_order": {"agree": 1, "disagree": 0}, "mean_difference": 0.295, "mean_absolute_difference_as_percent_of_the_mean_size": 29.9, "mean_absolute_difference_in_changes_between_members_as_percent_of_their_mean_size": 28.2}, "RPBE against r²SCAN+rVV10": {"on_each_member's_sign": {"agree": 2, "disagree": 0}, "on_each_pair's_order": {"agree": 1, "disagree": 0}, "mean_difference": 0.29, "mean_absolute_difference_as_percent_of_the_mean_size": 29.4, "mean_absolute_difference_in_changes_between_members_as_percent_of_their_mean_size": 35.9}, "ωB97M-V on a cluster against r²SCAN+rVV10": {"on_each_member's_sign": {"agree": 2, "disagree": 0}, "on_each_pair's_order": {"agree": 1, "disagree": 0}, "mean_difference": 0.165, "mean_absolute_difference_as_percent_of_the_mean_size": 16.8, "mean_absolute_difference_in_changes_between_members_as_percent_of_their_mean_size": 23.1}}}, {"quantity": "the largest rise on the whole way from the reactants to the products, any desorption included, in eV", "methods_and_checks": [{"for": ["Cl₂"], "about": "Plane-wave PAW DFT on slabs in VASP 6.6.1, with no zero-point terms. A learned potential proposed the structures, r²SCAN+rVV10 converged them, and any other method is a single point on those. Where 17 saddles from the same search were set against experiments, mostly for small molecules on silicon and metals, r²SCAN+rVV10's energy from the gas was off by 0.38 eV on average (70% of their mean size), and too low in 16. Against seven measured activation energies of eliminations from silanes, halodisilanes and germanes in the gas, r²SCAN+rVV10 with zero-point terms was off by 0.18 eV on average (8%), and missed our mark on the changes between like reactions (0.28 eV off, or about 100% of their mean size). On those molecules ωB97M-V (7%) and CCSD(T) (5%) met our marks. The highest step of one atom's removal didn't predict the measured activation energies of eight whole etches of Si and SiO₂, and missed our mark. Three of those, all by halogens or their atoms, had a stage for which no path to a stable product was found, and the other five were off by 0.8 eV on average (about 80%). These checks, and any counts of repeated searches, are from calculations in our DFT code, another code. The quickest 26 of 28 steps that were searched afresh in both codes had the same sort of outcome, though in one a search found only a part of the path. Their r²SCAN+rVV10 barriers and other energies differed by a mean 0.018 eV (under 2%), and by at most 0.05 eV but for two reaction energies (0.13 and 0.28 eV), whose searches probably found different products. The other 2 weren't compared. RPBE has no dispersion term, so can put a state that dispersion binds, as it does a large adsorbed molecule, far too high. The methods' agreement is therefore also counted without it."}, {"for": ["HCl", "HF"], "about": "Plane-wave PAW DFT on slabs in VASP 6.6.1, with no zero-point terms. A learned potential proposed the structures, r²SCAN+rVV10 converged them, and any other method is a single point on those. Where 17 saddles from the same search were set against experiments, mostly for small molecules on silicon and metals, r²SCAN+rVV10's energy from the gas was off by 0.38 eV on average (70% of their mean size), and too low in 16. Against seven measured activation energies of eliminations from silanes, halodisilanes and germanes in the gas, r²SCAN+rVV10 with zero-point terms was off by 0.18 eV on average (8%), and missed our mark on the changes between like reactions (0.28 eV off, or about 100% of their mean size). On those molecules ωB97M-V (7%) and CCSD(T) (5%) met our marks. The highest step of one atom's removal didn't predict the measured activation energies of eight whole etches of Si and SiO₂, and missed our mark. Three of those, all by halogens or their atoms, had a stage for which no path to a stable product was found, and the other five were off by 0.8 eV on average (about 80%). These checks, and any counts of repeated searches, are from calculations in our DFT code, another code. The quickest 26 of 28 steps that were searched afresh in both codes had the same sort of outcome, though in one a search found only a part of the path. Their r²SCAN+rVV10 barriers and other energies differed by a mean 0.018 eV (under 2%), and by at most 0.05 eV but for two reaction energies (0.13 and 0.28 eV), whose searches probably found different products. The other 2 weren't compared. RPBE has no dispersion term, so can put a state that dispersion binds, as it does a large adsorbed molecule, far too high. The methods' agreement is therefore also counted without it. A value “on a cluster” is a hybrid's on the slab, corrected to the named method on a cluster that is cut from it, and so isn't independent of that hybrid's."}], "members": [{"member": "Cl₂", "note": "Its path reached no stable product."}, {"member": "HCl", "note": "Its own record lists a doubt.", "r²SCAN+rVV10": 1.18, "CCSD(T) on a cluster": 1.53, "HSE06-D3(BJ)": 1.28, "rev-vdW-DF2": 1.12, "RPBE": 1.47, "ωB97M-V on a cluster": 1.39}, {"member": "HF", "note": "Its own record lists a doubt.", "r²SCAN+rVV10": 0.79, "CCSD(T) on a cluster": 1.03, "HSE06-D3(BJ)": 0.93, "rev-vdW-DF2": 0.79, "RPBE": 1.15, "ωB97M-V on a cluster": 0.91}], "agreement": {"margin": 0.03, "all methods but CCSD(T) on a cluster and RPBE and ωB97M-V on a cluster": {"on_each_member's_sign": {"agree": 2, "disagree": 0}, "on_each_pair's_order": {"agree": 1, "disagree": 0}}, "all methods": {"on_each_member's_sign": {"agree": 2, "disagree": 0}, "on_each_pair's_order": {"agree": 1, "disagree": 0}}, "HSE06-D3(BJ) against r²SCAN+rVV10": {"on_each_member's_sign": {"agree": 2, "disagree": 0}, "on_each_pair's_order": {"agree": 1, "disagree": 0}, "mean_difference": 0.12, "mean_absolute_difference_as_percent_of_the_mean_size": 12.2, "mean_absolute_difference_in_changes_between_members_as_percent_of_their_mean_size": 10.3}, "rev-vdW-DF2 against r²SCAN+rVV10": {"on_each_member's_sign": {"agree": 2, "disagree": 0}, "on_each_pair's_order": {"agree": 1, "disagree": 0}, "mean_difference": -0.03, "mean_absolute_difference_as_percent_of_the_mean_size": 3.0, "mean_absolute_difference_in_changes_between_members_as_percent_of_their_mean_size": 15.4}, "CCSD(T) on a cluster against r²SCAN+rVV10": {"on_each_member's_sign": {"agree": 2, "disagree": 0}, "on_each_pair's_order": {"agree": 1, "disagree": 0}, "mean_difference": 0.295, "mean_absolute_difference_as_percent_of_the_mean_size": 29.9, "mean_absolute_difference_in_changes_between_members_as_percent_of_their_mean_size": 28.2}, "RPBE against r²SCAN+rVV10": {"on_each_member's_sign": {"agree": 2, "disagree": 0}, "on_each_pair's_order": {"agree": 1, "disagree": 0}, "mean_difference": 0.325, "mean_absolute_difference_as_percent_of_the_mean_size": 33.0, "mean_absolute_difference_in_changes_between_members_as_percent_of_their_mean_size": 17.9}, "ωB97M-V on a cluster against r²SCAN+rVV10": {"on_each_member's_sign": {"agree": 2, "disagree": 0}, "on_each_pair's_order": {"agree": 1, "disagree": 0}, "mean_difference": 0.165, "mean_absolute_difference_as_percent_of_the_mean_size": 16.8, "mean_absolute_difference_in_changes_between_members_as_percent_of_their_mean_size": 23.1}}}, {"quantity": "the saddle's energy from the gas, in eV", "methods_and_checks": [{"for": ["Cl₂"], "about": "Plane-wave PAW DFT on slabs in VASP 6.6.1, with no zero-point terms. A learned potential proposed the structures, r²SCAN+rVV10 converged them, and any other method is a single point on those. Where 17 saddles from the same search were set against experiments, mostly for small molecules on silicon and metals, r²SCAN+rVV10's energy from the gas was off by 0.38 eV on average (70% of their mean size), and too low in 16. Against seven measured activation energies of eliminations from silanes, halodisilanes and germanes in the gas, r²SCAN+rVV10 with zero-point terms was off by 0.18 eV on average (8%), and missed our mark on the changes between like reactions (0.28 eV off, or about 100% of their mean size). On those molecules ωB97M-V (7%) and CCSD(T) (5%) met our marks. The highest step of one atom's removal didn't predict the measured activation energies of eight whole etches of Si and SiO₂, and missed our mark. Three of those, all by halogens or their atoms, had a stage for which no path to a stable product was found, and the other five were off by 0.8 eV on average (about 80%). These checks, and any counts of repeated searches, are from calculations in our DFT code, another code. The quickest 26 of 28 steps that were searched afresh in both codes had the same sort of outcome, though in one a search found only a part of the path. Their r²SCAN+rVV10 barriers and other energies differed by a mean 0.018 eV (under 2%), and by at most 0.05 eV but for two reaction energies (0.13 and 0.28 eV), whose searches probably found different products. The other 2 weren't compared. RPBE has no dispersion term, so can put a state that dispersion binds, as it does a large adsorbed molecule, far too high. The methods' agreement is therefore also counted without it."}, {"for": ["HCl", "HF"], "about": "Plane-wave PAW DFT on slabs in VASP 6.6.1, with no zero-point terms. A learned potential proposed the structures, r²SCAN+rVV10 converged them, and any other method is a single point on those. Where 17 saddles from the same search were set against experiments, mostly for small molecules on silicon and metals, r²SCAN+rVV10's energy from the gas was off by 0.38 eV on average (70% of their mean size), and too low in 16. Against seven measured activation energies of eliminations from silanes, halodisilanes and germanes in the gas, r²SCAN+rVV10 with zero-point terms was off by 0.18 eV on average (8%), and missed our mark on the changes between like reactions (0.28 eV off, or about 100% of their mean size). On those molecules ωB97M-V (7%) and CCSD(T) (5%) met our marks. The highest step of one atom's removal didn't predict the measured activation energies of eight whole etches of Si and SiO₂, and missed our mark. Three of those, all by halogens or their atoms, had a stage for which no path to a stable product was found, and the other five were off by 0.8 eV on average (about 80%). These checks, and any counts of repeated searches, are from calculations in our DFT code, another code. The quickest 26 of 28 steps that were searched afresh in both codes had the same sort of outcome, though in one a search found only a part of the path. Their r²SCAN+rVV10 barriers and other energies differed by a mean 0.018 eV (under 2%), and by at most 0.05 eV but for two reaction energies (0.13 and 0.28 eV), whose searches probably found different products. The other 2 weren't compared. RPBE has no dispersion term, so can put a state that dispersion binds, as it does a large adsorbed molecule, far too high. The methods' agreement is therefore also counted without it. A value “on a cluster” is a hybrid's on the slab, corrected to the named method on a cluster that is cut from it, and so isn't independent of that hybrid's."}], "members": [{"member": "Cl₂", "note": "Its path reached no stable product."}, {"member": "HCl", "note": "Its own record lists a doubt.", "r²SCAN+rVV10": 0.95, "CCSD(T) on a cluster": 1.3, "HSE06-D3(BJ)": 1.04, "rev-vdW-DF2": 0.91, "RPBE": 1.47, "ωB97M-V on a cluster": 1.15}, {"member": "HF", "note": "Its own record lists a doubt.", "r²SCAN+rVV10": 0.51, "CCSD(T) on a cluster": 0.82, "HSE06-D3(BJ)": 0.7, "rev-vdW-DF2": 0.56, "RPBE": 1.14, "ωB97M-V on a cluster": 0.68}], "agreement": {"margin": 0.03, "all methods but CCSD(T) on a cluster and RPBE and ωB97M-V on a cluster": {"on_each_member's_sign": {"agree": 2, "disagree": 0}, "on_each_pair's_order": {"agree": 1, "disagree": 0}}, "all methods": {"on_each_member's_sign": {"agree": 2, "disagree": 0}, "on_each_pair's_order": {"agree": 1, "disagree": 0}}, "HSE06-D3(BJ) against r²SCAN+rVV10": {"on_each_member's_sign": {"agree": 2, "disagree": 0}, "on_each_pair's_order": {"agree": 1, "disagree": 0}, "mean_difference": 0.14, "mean_absolute_difference_as_percent_of_the_mean_size": 19.2, "mean_absolute_difference_in_changes_between_members_as_percent_of_their_mean_size": 22.7}, "rev-vdW-DF2 against r²SCAN+rVV10": {"on_each_member's_sign": {"agree": 2, "disagree": 0}, "on_each_pair's_order": {"agree": 1, "disagree": 0}, "mean_difference": 0.005, "mean_absolute_difference_as_percent_of_the_mean_size": 6.2, "mean_absolute_difference_in_changes_between_members_as_percent_of_their_mean_size": 20.5}, "CCSD(T) on a cluster against r²SCAN+rVV10": {"on_each_member's_sign": {"agree": 2, "disagree": 0}, "on_each_pair's_order": {"agree": 1, "disagree": 0}, "mean_difference": 0.33, "mean_absolute_difference_as_percent_of_the_mean_size": 45.2, "mean_absolute_difference_in_changes_between_members_as_percent_of_their_mean_size": 9.1}, "RPBE against r²SCAN+rVV10": {"on_each_member's_sign": {"agree": 2, "disagree": 0}, "on_each_pair's_order": {"agree": 1, "disagree": 0}, "mean_difference": 0.575, "mean_absolute_difference_as_percent_of_the_mean_size": 78.8, "mean_absolute_difference_in_changes_between_members_as_percent_of_their_mean_size": 25.0}, "ωB97M-V on a cluster against r²SCAN+rVV10": {"on_each_member's_sign": {"agree": 2, "disagree": 0}, "on_each_pair's_order": {"agree": 1, "disagree": 0}, "mean_difference": 0.185, "mean_absolute_difference_as_percent_of_the_mean_size": 25.3, "mean_absolute_difference_in_changes_between_members_as_percent_of_their_mean_size": 6.8}}}, {"quantity": "the adsorption energy, in eV", "methods_and_checks": [{"for": ["Cl₂"], "about": "Plane-wave PAW DFT on slabs in VASP 6.6.1, with no zero-point terms. A learned potential proposed the structures, r²SCAN+rVV10 converged them, and any other method is a single point on those. Where 17 saddles from the same search were set against experiments, mostly for small molecules on silicon and metals, r²SCAN+rVV10's energy from the gas was off by 0.38 eV on average (70% of their mean size), and too low in 16. Against seven measured activation energies of eliminations from silanes, halodisilanes and germanes in the gas, r²SCAN+rVV10 with zero-point terms was off by 0.18 eV on average (8%), and missed our mark on the changes between like reactions (0.28 eV off, or about 100% of their mean size). On those molecules ωB97M-V (7%) and CCSD(T) (5%) met our marks. The highest step of one atom's removal didn't predict the measured activation energies of eight whole etches of Si and SiO₂, and missed our mark. Three of those, all by halogens or their atoms, had a stage for which no path to a stable product was found, and the other five were off by 0.8 eV on average (about 80%). These checks, and any counts of repeated searches, are from calculations in our DFT code, another code. The quickest 26 of 28 steps that were searched afresh in both codes had the same sort of outcome, though in one a search found only a part of the path. Their r²SCAN+rVV10 barriers and other energies differed by a mean 0.018 eV (under 2%), and by at most 0.05 eV but for two reaction energies (0.13 and 0.28 eV), whose searches probably found different products. The other 2 weren't compared. RPBE has no dispersion term, so can put a state that dispersion binds, as it does a large adsorbed molecule, far too high. The methods' agreement is therefore also counted without it."}, {"for": ["HCl", "HF"], "about": "Plane-wave PAW DFT on slabs in VASP 6.6.1, with no zero-point terms. A learned potential proposed the structures, r²SCAN+rVV10 converged them, and any other method is a single point on those. Where 17 saddles from the same search were set against experiments, mostly for small molecules on silicon and metals, r²SCAN+rVV10's energy from the gas was off by 0.38 eV on average (70% of their mean size), and too low in 16. Against seven measured activation energies of eliminations from silanes, halodisilanes and germanes in the gas, r²SCAN+rVV10 with zero-point terms was off by 0.18 eV on average (8%), and missed our mark on the changes between like reactions (0.28 eV off, or about 100% of their mean size). On those molecules ωB97M-V (7%) and CCSD(T) (5%) met our marks. The highest step of one atom's removal didn't predict the measured activation energies of eight whole etches of Si and SiO₂, and missed our mark. Three of those, all by halogens or their atoms, had a stage for which no path to a stable product was found, and the other five were off by 0.8 eV on average (about 80%). These checks, and any counts of repeated searches, are from calculations in our DFT code, another code. The quickest 26 of 28 steps that were searched afresh in both codes had the same sort of outcome, though in one a search found only a part of the path. Their r²SCAN+rVV10 barriers and other energies differed by a mean 0.018 eV (under 2%), and by at most 0.05 eV but for two reaction energies (0.13 and 0.28 eV), whose searches probably found different products. The other 2 weren't compared. RPBE has no dispersion term, so can put a state that dispersion binds, as it does a large adsorbed molecule, far too high. The methods' agreement is therefore also counted without it. A value “on a cluster” is a hybrid's on the slab, corrected to the named method on a cluster that is cut from it, and so isn't independent of that hybrid's."}], "members": [{"member": "Cl₂", "note": "Its own record lists a doubt.", "r²SCAN+rVV10": -0.27, "HSE06-D3(BJ)": -0.28, "rev-vdW-DF2": -0.24, "RPBE": 0.16}, {"member": "HCl", "note": "Its own record lists a doubt.", "r²SCAN+rVV10": -0.24, "CCSD(T) on a cluster": -0.23, "HSE06-D3(BJ)": -0.24, "rev-vdW-DF2": -0.21, "RPBE": 0.07, "ωB97M-V on a cluster": -0.24}, {"member": "HF", "note": "Its own record lists a doubt.", "r²SCAN+rVV10": -0.28, "CCSD(T) on a cluster": -0.21, "HSE06-D3(BJ)": -0.23, "rev-vdW-DF2": -0.23, "RPBE": -0.01, "ωB97M-V on a cluster": -0.23}], "agreement": {"margin": 0.03, "all methods but RPBE and CCSD(T) on a cluster and ωB97M-V on a cluster": {"on_each_member's_sign": {"agree": 3, "disagree": 0}, "on_each_pair's_order": {"agree": 0, "disagree": 0, "too_close_to_tell": 3}}, "all methods": {"on_each_member's_sign": {"agree": 0, "disagree": 2, "too_close_to_tell": 1}, "on_each_pair's_order": {"agree": 0, "disagree": 2, "too_close_to_tell": 1}}, "HSE06-D3(BJ) against r²SCAN+rVV10": {"on_each_member's_sign": {"agree": 3, "disagree": 0}, "on_each_pair's_order": {"agree": 0, "disagree": 0, "too_close_to_tell": 3}, "mean_difference": 0.0133, "mean_absolute_difference_as_percent_of_the_mean_size": 7.6, "mean_absolute_difference_in_changes_between_members_as_percent_of_their_mean_size": null}, "rev-vdW-DF2 against r²SCAN+rVV10": {"on_each_member's_sign": {"agree": 3, "disagree": 0}, "on_each_pair's_order": {"agree": 0, "disagree": 0, "too_close_to_tell": 3}, "mean_difference": 0.0367, "mean_absolute_difference_as_percent_of_the_mean_size": 13.9, "mean_absolute_difference_in_changes_between_members_as_percent_of_their_mean_size": null}, "RPBE against r²SCAN+rVV10": {"on_each_member's_sign": {"agree": 0, "disagree": 2, "too_close_to_tell": 1}, "on_each_pair's_order": {"agree": 1, "disagree": 0, "too_close_to_tell": 2}, "mean_difference": 0.337, "mean_absolute_difference_as_percent_of_the_mean_size": 127.8, "mean_absolute_difference_in_changes_between_members_as_percent_of_their_mean_size": null}, "CCSD(T) on a cluster against r²SCAN+rVV10": {"on_each_member's_sign": {"agree": 2, "disagree": 0}, "on_each_pair's_order": {"agree": 0, "disagree": 0, "too_close_to_tell": 1}, "mean_difference": 0.04, "mean_absolute_difference_as_percent_of_the_mean_size": 15.4, "mean_absolute_difference_in_changes_between_members_as_percent_of_their_mean_size": 150.0}, "ωB97M-V on a cluster against r²SCAN+rVV10": {"on_each_member's_sign": {"agree": 2, "disagree": 0}, "on_each_pair's_order": {"agree": 0, "disagree": 0, "too_close_to_tell": 1}, "mean_difference": 0.025, "mean_absolute_difference_as_percent_of_the_mean_size": 9.6, "mean_absolute_difference_in_changes_between_members_as_percent_of_their_mean_size": 125.0}}}, {"quantity": "the reaction energy, in eV", "methods_and_checks": [{"for": ["Cl₂"], "about": "Plane-wave PAW DFT on slabs in VASP 6.6.1, with no zero-point terms. A learned potential proposed the structures, r²SCAN+rVV10 converged them, and any other method is a single point on those. Where 17 saddles from the same search were set against experiments, mostly for small molecules on silicon and metals, r²SCAN+rVV10's energy from the gas was off by 0.38 eV on average (70% of their mean size), and too low in 16. Against seven measured activation energies of eliminations from silanes, halodisilanes and germanes in the gas, r²SCAN+rVV10 with zero-point terms was off by 0.18 eV on average (8%), and missed our mark on the changes between like reactions (0.28 eV off, or about 100% of their mean size). On those molecules ωB97M-V (7%) and CCSD(T) (5%) met our marks. The highest step of one atom's removal didn't predict the measured activation energies of eight whole etches of Si and SiO₂, and missed our mark. Three of those, all by halogens or their atoms, had a stage for which no path to a stable product was found, and the other five were off by 0.8 eV on average (about 80%). These checks, and any counts of repeated searches, are from calculations in our DFT code, another code. The quickest 26 of 28 steps that were searched afresh in both codes had the same sort of outcome, though in one a search found only a part of the path. Their r²SCAN+rVV10 barriers and other energies differed by a mean 0.018 eV (under 2%), and by at most 0.05 eV but for two reaction energies (0.13 and 0.28 eV), whose searches probably found different products. The other 2 weren't compared. RPBE has no dispersion term, so can put a state that dispersion binds, as it does a large adsorbed molecule, far too high. The methods' agreement is therefore also counted without it."}, {"for": ["HCl", "HF"], "about": "Plane-wave PAW DFT on slabs in VASP 6.6.1, with no zero-point terms. A learned potential proposed the structures, r²SCAN+rVV10 converged them, and any other method is a single point on those. Where 17 saddles from the same search were set against experiments, mostly for small molecules on silicon and metals, r²SCAN+rVV10's energy from the gas was off by 0.38 eV on average (70% of their mean size), and too low in 16. Against seven measured activation energies of eliminations from silanes, halodisilanes and germanes in the gas, r²SCAN+rVV10 with zero-point terms was off by 0.18 eV on average (8%), and missed our mark on the changes between like reactions (0.28 eV off, or about 100% of their mean size). On those molecules ωB97M-V (7%) and CCSD(T) (5%) met our marks. The highest step of one atom's removal didn't predict the measured activation energies of eight whole etches of Si and SiO₂, and missed our mark. Three of those, all by halogens or their atoms, had a stage for which no path to a stable product was found, and the other five were off by 0.8 eV on average (about 80%). These checks, and any counts of repeated searches, are from calculations in our DFT code, another code. The quickest 26 of 28 steps that were searched afresh in both codes had the same sort of outcome, though in one a search found only a part of the path. Their r²SCAN+rVV10 barriers and other energies differed by a mean 0.018 eV (under 2%), and by at most 0.05 eV but for two reaction energies (0.13 and 0.28 eV), whose searches probably found different products. The other 2 weren't compared. RPBE has no dispersion term, so can put a state that dispersion binds, as it does a large adsorbed molecule, far too high. The methods' agreement is therefore also counted without it. A value “on a cluster” is a hybrid's on the slab, corrected to the named method on a cluster that is cut from it, and so isn't independent of that hybrid's."}], "members": [{"member": "Cl₂", "note": "Its path reached no stable product."}, {"member": "HCl", "note": "Its own record lists a doubt. It's to the lowest product found, which is at another bond or site than the path. The path's own is +0.16 eV in r²SCAN+rVV10.", "r²SCAN+rVV10": -0.08, "HSE06-D3(BJ)": -0.06, "rev-vdW-DF2": -0.09, "RPBE": 0.09}, {"member": "HF", "note": "Its own record lists a doubt. It's to the lowest product found, which is at another bond or site than the path. The path's own is -0.41 eV in r²SCAN+rVV10.", "r²SCAN+rVV10": -0.61, "HSE06-D3(BJ)": -0.5, "rev-vdW-DF2": -0.55, "RPBE": -0.4}], "agreement": {"margin": 0.03, "all methods but RPBE": {"on_each_member's_sign": {"agree": 2, "disagree": 0}, "on_each_pair's_order": {"agree": 1, "disagree": 0}}, "all methods": {"on_each_member's_sign": {"agree": 1, "disagree": 1}, "on_each_pair's_order": {"agree": 1, "disagree": 0}}, "HSE06-D3(BJ) against r²SCAN+rVV10": {"on_each_member's_sign": {"agree": 2, "disagree": 0}, "on_each_pair's_order": {"agree": 1, "disagree": 0}, "mean_difference": 0.065, "mean_absolute_difference_as_percent_of_the_mean_size": 18.8, "mean_absolute_difference_in_changes_between_members_as_percent_of_their_mean_size": 17.0}, "rev-vdW-DF2 against r²SCAN+rVV10": {"on_each_member's_sign": {"agree": 2, "disagree": 0}, "on_each_pair's_order": {"agree": 1, "disagree": 0}, "mean_difference": 0.025, "mean_absolute_difference_as_percent_of_the_mean_size": 10.1, "mean_absolute_difference_in_changes_between_members_as_percent_of_their_mean_size": 13.2}, "RPBE against r²SCAN+rVV10": {"on_each_member's_sign": {"agree": 1, "disagree": 1}, "on_each_pair's_order": {"agree": 1, "disagree": 0}, "mean_difference": 0.19, "mean_absolute_difference_as_percent_of_the_mean_size": 55.1, "mean_absolute_difference_in_changes_between_members_as_percent_of_their_mean_size": 7.5}}}]}